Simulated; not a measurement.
{"formula": "Rb3AgZn2F9", "space_group": "P-3m1", "property": "magnetic ground state among collinear orders", "method": {"name": "r²SCAN", "program": "dft", "known_error": "On oxides and halides that come out as metals without a U in our tests, it told rightly whether a magnet has a net moment or is an antiferromagnet in 25 of 44, and gave moments to 32 of 38 that have no magnetic order. Its competing phases and elements may have used any of our builds. Put on one zero, their energies agreed within 0.13 meV per atom in nine of ten, but about one magnetic run in fifty ended in another state."}, "notes": ["The moments are spins alone, and a site's is that within a sphere whose radius is about 0.4 of its atom's shortest bond.", "A label such as F2 counts that element's sites, in the structure's order.", "Without a U, r²SCAN can turn an insulating oxide or halide with moments into a metal.", "r²SCAN can give a metal moments that are too large, or that the real one lacks, and can choose the wrong order."], "caution": "Some of these results are doubtful; see the notes after them.", "values": {"magnetic_order": "ferromagnetic", "kind_of_order_is_decided_in_this_method": false, "net_moment_μB_per_formula_unit": 1.0, "magnetisation_T": 0.053, "site_moments_μB": {"Ag": 0.51, "Zn": 0.03, "F2": 0.07}, "spin_polarisation_at_fermi_level_percent": -100, "whole_band_gap_of_the_insulating_spin_eV": 4.24, "list_of_orders": [{"order": "parallel spins", "energy_meV_per_magnetic_atom": 0}, {"order": "spins opposed in none of the Ag–Ag pairs at 5.92 Å and all at 7.28 Å", "energy_meV_per_magnetic_atom": 3.7}, {"order": "spins opposed in 1/3 of the Ag–Ag pairs at 5.92 Å and none at 7.28 Å", "energy_meV_per_magnetic_atom": 21}, {"order": "spins opposed in 2/3 of the Ag–Ag pairs at 5.92 Å and none at 7.28 Å", "energy_meV_per_magnetic_atom": 54}]}, "structure": {"cell": {"a": 5.918, "c": 7.28}, "sites": [["Rb", "1a", 0, 0, 0], ["Rb", "2d", "1/3", "2/3", 0.3365], ["Ag", "1b", 0, 0, 0.5], ["Zn", "2d", "1/3", "2/3", 0.8442], ["F", "3e", 0.5, 0, 0], ["F", "6i", 0.1754, 0.8246, 0.6802]], "relaxed_in": "r²SCAN", "starting_structure": "a calculated one from the Alexandria database"}, "ground_state": {"method": "r²SCAN", "program": "dft", "energy_above_hull_meV_per_atom": 18}, "notes_on_the_results": {"notes": ["By their coarse meshes of k-points, the list's energies can be several meV off.", "The polarisation is averaged over about 0.1 eV, and is negative since it favours the minority spin.", "The magnetic order is undecided, since the lowest states are too close to rank with confidence. One of them has opposed spins and no net moment, and the values are for another.", "This is the lowest state found from eight collinear starts. The list's distances and energies, per Ag, are from rougher runs with fewer k-points, on the structure relaxed from parallel spins. With the full k-points, and relaxed only where that promised a gain, the best other state lies 0.3 meV per Ag higher. The list leaves out further states, from +54 up.", "The Ag ions lie on a symmetry axis and, by a rough count from the net moment, may have their d level partly filled. Uniform strains that split it led to no clearly lower state, but no run started from a Jahn–Teller distortion that alternates from ion to ion. So r²SCAN could have missed a gap that needs such a distortion, or an order of the orbitals or charges.", "The ground state's Fermi level lies about 0.3 eV below a gap of about 3.6 eV, with 1 hole between them for every 15 atoms. It is a half-metal, with its gap in the majority spin."]}}